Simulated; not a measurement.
{"formula": "LiTaO3", "space_group": "Pnma", "property": "thermal expansion", "method": {"name": "harmonic phonons by finite displacements in r²SCAN", "program": "Our DFT code for the forces and phonopy 4.13 for the interpolation, with our own scripts for the force constants and sums", "known_error": "In our tests of r²SCAN, 11 of 136 crystals with a measured structure had an imaginary mode, and in 7 crystals whose lowest mode was at 20i to 73i cm⁻¹, VASP's lay within 9 cm⁻¹ of it."}, "notes": ["Wavevectors q are in the reciprocal axes of the conventional cell.", "The values leave out spin–orbit coupling.", "The remaining notes are on the crystal's structure and ground state.", "In a wide-gap oxide of Ti, V, Nb, Ta, Mo or W, the gap in r²SCAN is typically 0 to 15% below the measured edge of absorption, by our tests."], "caution": "Some of these results are doubtful; see the notes after them.", "structure": {"cell": {"a": 5.076, "b": 8.499, "c": 4.702}, "sites": [["Li", "4a", 0, 0, 0], ["Ta", "4c", 0.0564, 0.25, 0.4431], ["O", "4c", 0.3917, 0.25, 0.6924], ["O", "8d", 0.2022, 0.6023, 0.7068]], "relaxed_in": "r²SCAN", "starting_structure": "a calculated one from the Materials Project"}, "values": {"mean_linear_expansion_at_300_K_1e-6_per_K": null}, "ground_state": {"method": "r²SCAN", "program": "our DFT code", "energy_above_hull_meV_per_atom": 111, "magnetic_order": "none"}, "notes_on_the_results": {"notes": ["No expansion was calculated, since the quasi-harmonic approximation needs every phonon to be real.", "There are imaginary modes at 6 of the 9 wavevectors that were calculated. The lowest calculated mode is 92i cm⁻¹ at q = (0, 0, 1/2). It has 55% of its kinetic energy on O and 45% on Li. Li moves furthest. So the crystal would distort at 0 K, unless zero-point motion prevents it. Heat can make such a structure stable, which harmonic phonons can't show.", "The remaining notes are on the crystal's structure and ground state.", "The crystal lies 111 meV per atom above another structure of this formula, a measured one (COD 2101846) in space group R3c."]}, "run_times": {"this_property": ["Our DFT code, r²SCAN single point (20 atoms, 128 k-points): 15 s on 4 vCPUs (AMD EPYC).", "Our DFT code, r²SCAN single point, 110 runs: from 7 s (20 atoms, 128 k-points) to 96 s (80 atoms, 32 k-points) on 16 vCPUs, summing to 50 min.", "Our DFT code, r²SCAN DFPT permittivity and Born charges with their ground state (20 atoms, 48 k-points, further k-points of its own for the field's response): 10 s on 16 vCPUs (AMD EPYC).", "phonopy, phonon spectrum and thermal properties from given force constants (20 atoms): 5 s on 4 vCPUs (AMD EPYC).", "phonopy, phonon density of states from given force constants (20 atoms): 3 s on 4 vCPUs (AMD EPYC).", "Together these used 13 vCPU-hours."]}}